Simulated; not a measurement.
{"formula": "BaWF5", "space_group": "C2/c", "property": "effective masses", "method": {"name": "r²SCAN+U without spin–orbit coupling or phonons, as the bare bands' conductivity masses, averaged over each edge's carriers at 300 K", "program": "The DFT code and BoltzTraP2 26.3.1"}, "notes": ["A carrier's mass is the harmonic mean over directions.", "The distance to the next band is the least at one k-point, among the states within 0.1 eV of the edge.", "Spin–orbit coupling on its heavy atoms can change the masses markedly.", "The moments are held in their order, which a real crystal may have lost at 300 K. Another order, even of nearly the same energy, can halve or double a heavy mass.", "Values are capped at 50 mₑ. A heavier mass is only rough, and the interpolation's noise can make it far too light.", "These masses can depend strongly on the U, and with the same U two codes differed by a quarter in one of our tests. Real carriers in such a crystal may hop as small polarons, which are left out.", "Coordinates of k are in the reciprocal axes of the conventional cell.", "The remaining notes are on the crystal's structure and ground state.", "The gap in r²SCAN+U may be too narrow, but a U on Mo or W can also open a gap in a crystal that is really a metal.", "The magnetic orders were compared without spin–orbit coupling, which is strong on W, and can change which is lowest.", "r²SCAN+U can choose the wrong magnetic order, or give one to a crystal that really has none."], "caution": "Some of these results are doubtful; see the notes after them.", "structure": {"cell": {"a": 10.052, "b": 7.317, "c": 8.261, "beta": 114.71}, "sites": [["Ba", "4e", 0, 0.4583, 0.25], ["W", "4a", 0, 0, 0], ["F", "4e", 0, 0.0737, 0.25], ["F", "8f", 0.0097, 0.2822, 0.9743], ["F", "8f", 0.2232, 0.0234, 0.6134]], "relaxed_in": "r²SCAN+U (U = 3 eV on W)", "starting_structure": "a calculated one from the Alexandria database"}, "values": {"electron_mass_mₑ": 0.61, "electron_masses_by_direction_mₑ": {"along c": 0.45, "along b": 0.65, "normal to the bc plane": 0.85}, "electron_density_of_states_mass_mₑ": 0.62, "effective_density_of_conduction_states_at_300_K_per_cm3": 1.2e+19, "conduction_bottom_at": "Γ", "distance_to_the_next_conduction_band_of_its_spin_eV": 0.9, "hole_mass_mₑ": "over 50", "hole_masses_by_direction_mₑ": {"along b": "over 50", "along a": "over 50", "normal to the ab plane": "over 50"}, "hole_density_of_states_mass_mₑ": 27, "effective_density_of_valence_states_at_300_K_per_cm3": 3.4e+21, "valence_top_at": "zone-boundary point k = (1, 0, −0.5)", "distance_to_the_next_valence_band_of_its_spin_eV": 0.23}, "ground_state": {"method": "r²SCAN+U", "program": "dft", "energy_above_hull_meV_per_atom": 109, "magnetic_order": "antiferromagnetic"}, "notes_on_the_results": {"notes": ["Holes, whose edge lies at the zone-boundary point k = (1, 0, −0.5): 58 mₑ along b, 69 along a and 9000 normal to the ab plane, with a harmonic mean of 94. Their density-of-states mass, with all bands and valleys, is 26.6 mₑ. At the edge's own wavevector, the next band of its spin lies 0.27 eV lower. Among the states within 0.1 eV of the edge, that vertical distance falls to about 0.23 eV.", "The remaining notes are on the crystal's structure and ground state.", "Another structure of this formula, one built by analogy with a form of BaCrF₅, in space group P2_12_12_1, lies 48 meV per atom below the crystal.", "The lowest calculated mixture of competing phases rests on the fitted energy of W, with which that metal's compounds are usually off by 0.1 eV for each of its atoms, and seldom by over 0.3. Alloys and other metal-rich compounds of W are left out in r²SCAN+U, and one of them might lower the mixture."], "on_the_method": {"known_error": "We have no test on magnets or on bands as narrow as its holes', whose masses depend strongly on the functional and the U, and whose real carriers often hop as small polarons."}}, "run_times": {"this_property": ["r²SCAN+U single point with band energies, 5 runs (14 atoms, 144 k-points, spin-polarised): from 27 s (bands at 98 k-points) to 37 s (bands at 320 k-points) on 16 vCPUs (AMD EPYC), summing to 2.6 min.", "BoltzTraP2, band interpolation and Boltzmann transport (14 atoms, 6 bands, 513 irreducible k-points): 11 s on 4 vCPUs (AMD EPYC).", "Together these used 42 vCPU-minutes."]}}